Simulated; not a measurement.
{"formula": "NaBa4CuO4(CO3)2", "space_group": "I-42m", "property": "large polarons", "method": {"name": "r²SCAN, by Fröhlich's model and Feynman's solution of it, from the band masses, the Born charges and the vibrations at Γ", "program": "dft", "known_error": "In our tests on six simple semiconductors and halides, the electrons' coupling lay within 20% of the value that follows from measurements in five (listed by Devreese, arXiv:cond-mat/0004497) and was half of it in CuCl (whose measured phonon we took from memory), and holes, edges of d or f bands and compounds of Pb, Bi or Po weren't tested."}, "notes": ["Masses are in electron masses, at the polar phonons' energy from each band edge, and α is the Fröhlich coupling. The model leaves out short-range forces, which can trap a carrier whatever its α.", "Here k is in the reciprocal vectors of the cell that is given.", "The remaining notes are on the crystal's structure and ground state.", "In our tests on oxides and fluorides of Cu or Ag that is beyond divalent, the gap in r²SCAN was typically 45 to 65% narrower than HSE06's, which may itself be too wide."], "caution": "Some of these results are doubtful; see the notes after them.", "structure": {"cell": {"a": 5.826, "c": 15.427}, "sites": [["Na", "2a", 0, 0, 0], ["Ba", "8h", 0, 0.5, 0.1173], ["Cu", "2b", 0, 0, 0.5], ["C", "4e", 0, 0, 0.2322], ["O", "4e", 0, 0, 0.148], ["O", "8i", 0.1367, 0.1367, 0.2722], ["O", "8i", 0.2229, 0.2229, 0.5024]], "relaxed_in": "r²SCAN", "starting_structure": "a calculated one from the Materials Project"}, "values": {"electron_frohlich_coupling": 5.77, "electron_polaron_binding_meV": null, "electron_polaron_mass_m_e": null, "hole_frohlich_coupling": 7.63, "hole_polaron_binding_meV": null, "hole_polaron_mass_m_e": null, "mean_longitudinal_polar_phonon_meV": 36}, "ground_state": {"method": "r²SCAN", "program": "dft", "energy_above_hull_meV_per_atom": 0, "magnetic_order": "none"}, "notes_on_the_results": {"notes": ["ε∞ is 3.50 and ε₀ is 12.5, and 1/ε∞ − 1/ε₀, as a mean over directions, is 0.206. The longitudinal polar modes that screen most lie between 23 and 78 meV. One mean stands for them only roughly.", "Electrons, at the zone-boundary point k = (0.5, 0.5, 0.5): the conductivity mass is 1.5, and α uses ⟨√m⟩² = 1.8. Summed over the polar modes, α is 5.77, and with a mean phonon of 37 meV the length √(ħ/2mω) is 7.5 Å. The polaron is bound by 237 meV, and its mass is 58. With the band's anisotropy, the coupling is taken to add to the polaron's mass as α = 8.32 would in a round band. By direction and band, the masses run from about 0.90 to 15 or more, so one mass stands for them only roughly. The polaron's binding and mass count as no value, since so strongly coupled a carrier may well trap itself and hop, which a large polaron's model doesn't describe.", "Holes, at the zone-boundary point k = (0, 0, 1): the conductivity mass is 2.4, and α uses ⟨√m⟩² = 3.2. Summed over the polar modes, α is 7.63, and with a mean phonon of 37 meV the length √(ħ/2mω) is 5.7 Å. The polaron is bound by 338 meV, and its mass is 450. With the band's anisotropy, the coupling is taken to add to the polaron's mass as α = 11.10 would in a round band. By direction and band, the masses run from about 1.5 to 58 or more, so one mass stands for them only roughly. The polaron's binding and mass count as no value, since so strongly coupled a carrier may well trap itself and hop, which a large polaron's model doesn't describe."]}, "run_times": {"this_property": ["r²SCAN DFPT Γ-point phonons, permittivity and Born charges with their ground state (18 atoms, 75 k-points, further k-points of its own for the field's response): 71 s on 16 vCPUs (Intel Xeon).", "r²SCAN single point with band energies, 2 runs (18 atoms, 32 k-points, bands at 49 k-points): 10 to 11 s each on 16 vCPUs (Intel Xeon).", "Together these used 25 vCPU-minutes."]}}